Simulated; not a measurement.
{"formula": "NaLaHgF6", "space_group": "P3", "property": "relaxed structure and formation energy", "method": {"name": "r²SCAN", "program": "dft", "known_error": "On oxides and halides in our tests, it missed measured formation enthalpies by 0.07 eV per atom and volumes by 1% on average. Its competing phases and elements may have used any of our builds. Put on one zero, their energies agreed within 0.13 meV per atom in nine of ten, but about one magnetic run in fifty ended in another state."}, "notes": ["A learned potential took the relaxation's first steps, and DFT finished it. No distortion of lower symmetry was looked for, except any that an order of spins or orbitals brings, so the crystal may be unstable against one.", "The values with spin–orbit coupling rest on a further run, with no atom moved. All the others leave it out.", "The hull is built from a list of measured and predicted phases of these elements, in the same method. Most of those were relaxed by a learned potential and then loosely by DFT, which in a few left the potential's cell as it was.", "A label such as F1 counts that element's sites, in the structure's order.", "Our list of phases has no other structure of this formula, so none was compared.", "The gap of a halide in r²SCAN is typically 25 to 35% too narrow, by our tests.", "With spin–orbit coupling a gap in r²SCAN is usually too narrow, so it needn't be nearer the real one than the gap without."], "structure": {"cell": {"a": 6.066, "c": 3.804}, "sites": [["Na", "1a", 0, 0, 0], ["La", "1b", "1/3", "2/3", 0.3098], ["Hg", "1c", "2/3", "1/3", 0.7931], ["F", "3d", 0.0831, 0.3924, 0.8071], ["F", "3d", 0.3747, 0.2923, 0.2965]], "relaxed_in": "r²SCAN", "before_relaxation": {"source": "a guess, made by putting other elements into another crystal's structure, and relaxing or resizing it with learned potentials", "space_group": "P3", "cell": {"a": 6.038, "c": 3.83}, "sites": [["Na", "1a", 0, 0, 0], ["La", "1b", "1/3", "2/3", 0.3236], ["Hg", "1c", "2/3", "1/3", 0.8026], ["F", "3d", 0.0832, 0.3947, 0.8203], ["F", "3d", 0.3692, 0.2875, 0.3111]]}}, "values": {"formation_energy_eV_per_atom": -3.197, "energy_above_hull_meV_per_atom": 0, "cohesive_energy_eV_per_atom": 4.39, "band_gap_eV": 3.99, "gap_is_direct": false, "least_direct_gap_eV": 4.15, "density_g_per_cm3": 6.53, "volume_Å3_per_atom": 13.47, "magnetic_order": "none", "formation_energy_with_spin_orbit_eV_per_atom": -3.19, "band_gap_with_spin_orbit_eV": 3.8, "least_direct_gap_with_spin_orbit_eV": 3.95, "dimensions_of_bonding": 3, "is_polar": true, "nearest_neighbours_Å": {"Na–F": 2.29, "Hg–F": 2.37, "La–F": 2.41}, "neighbours": {"Na": "6 F (3 at 2.29 and 3 at 2.36 Å)", "La": "9 F (3 at 2.41, 3 at 2.47 and 3 at 2.49 Å) [LaF₉ tricapped trigonal prism]", "Hg": "9 F (3 at 2.37, 3 at 2.51 and 3 at 2.53 Å) [HgF₉ tricapped trigonal prism]", "F1": "1 Na at 2.29 Å, 1 Hg at 2.37 Å and 2 La at 2.47 and 2.49 Å", "F2": "1 Na at 2.36 Å, 1 La at 2.41 Å and 2 Hg at 2.51 and 2.53 Å"}, "shortest_distances_of_other_pairs_Å": {"Na–Hg": 3.59, "Na–La": 3.7, "Na–Na": 3.8, "La–La": 3.8, "Hg–Hg": 3.8, "La–Hg": 3.96}, "lowest_mixture_of_other_formulas": [{"formula": "LaF3", "space_group": "P-3c1", "share_of_atoms": 0.444, "formation_energy_eV_per_atom": -4.508, "structure_is_from": "the Materials Project"}, {"formula": "HgF2", "space_group": "Fm-3m", "share_of_atoms": 0.333, "formation_energy_eV_per_atom": -1.614, "structure_is_from": "the Materials Project"}, {"formula": "NaF", "space_group": "Fm-3m", "share_of_atoms": 0.222, "formation_energy_eV_per_atom": -2.951, "structure_is_from": "the Materials Project"}], "energy_above_that_mixture_meV_per_atom": 0}, "notes_on_the_results": {"notes": ["Through its 6 F, Na shares edges with 3 La and 3 Hg, and corners with 3 La and 3 Hg. Through its 9 F, La shares faces with 2 La, edges with 3 Na and 6 Hg, and corners with 3 Na. Through its 9 F, Hg shares faces with 2 Hg, edges with 3 Na and 6 La, and corners with 3 Na.", "The formation energy is relative to bcc Na, double hcp La, solid Hg and F₂ molecules.", "The relaxed crystal is itself among the listed phases, one built by analogy with a form of NaCaLaF₆.", "No moments survive from a start with parallel spins.", "The band gap is indirect, from a point near k = (0, 0, 0.35) to Γ. The least direct gap lies at Γ. Here k is in the reciprocal axes of the conventional cell."]}, "run_times": {"relaxation_and_ground_state": ["The learned potential PET-MAD, first guess at the structure, which DFT may not use (9 atoms): 12 s on 4 vCPUs (Intel Xeon).", "r²SCAN single point, 2 runs (9 atoms): 6 s (48 k-points) and 8 s (72 k-points, spin-polarised) on 4 vCPUs (AMD EPYC).", "r²SCAN relaxation (9 atoms, 72 k-points, 6 steps): 19 s on 4 vCPUs (Intel Xeon).", "r²SCAN relaxation (9 atoms, 288 k-points, 2 steps): 4 s on 16 vCPUs (AMD EPYC).", "r²SCAN single point with band energies, 2 runs (9 atoms, 72 k-points): 10 s (bands at 13 k-points) and 29 s (bands at 122 k-points) on 4 vCPUs (Intel Xeon).", "r²SCAN+SOC single point with band energies (9 atoms, 48 k-points, bands at 10 k-points): 21 s on 4 vCPUs (Intel Xeon).", "r²SCAN+SOC single point with band energies (9 atoms, 48 k-points, with a search for the band edges over many further k-points): 7 s on 16 vCPUs (AMD EPYC).", "Together these used 9.9 vCPU-minutes."]}}